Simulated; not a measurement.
{"film": "amorphous In–Ga–Zn oxide (In:Ga:Zn = 3:1:1)", "defect": "one H in an oxygen vacancy", "series": "Single H atoms in oxygen vacancies in amorphous In–Ga–Zn oxide (In:Ga:Zn = 3:1:1), from site to site", "method": "Plane-wave PAW DFT in our DFT code, at the one k-point (¼, ¼, ¼) and at the film's own fixed lattice. r²SCAN found the structures, with the middle of a smooth cutoff at 330 eV in the searches and then at 540 eV. HSE06, DD-PBE0 and HISS are single points at those structures, at 510 eV. DD-PBE0 has 1/ε∞ = 0.26 of exact exchange, by the film's calculated ε∞, and HISS is a double range-separated hybrid. An even number of electrons was relaxed without spin, and then tested for a lower magnetic state in r²SCAN, but in the hybrids only at saddles with a narrow gap. \"HSE06, relaxed\" is no single point, but has each structure converged again in HSE06. At each charge DFT relaxed starting structures about the site, and for a full shell that stayed there a learned potential proposed more. The lowest form at the site was taken, which needn't be the lowest in the cell. Where hops were searched, it then settled, step by step, into any lower minimum that it reaches with its electrons kept, either over less than 0.2 eV or, if that minimum is no hop away, by a way no higher than its lowest hop. Values are for the settled form unless they say otherwise. Only forms with the H on metal were searched, and a hydroxyl beside trapped electrons may lie lower. Further electrons count as the defect's if a metal within 4.2 Å of the H has a good share of them, so their trap may be a new bond beside it. Some starts at −1 moved metals or an O by 1 to 3 Å to make room for one, and how fast such a form arises is unknown. The learned potential followed up only the first round of those starts, and only where that gave a new or lower form. A formation energy has the Fermi level at the conduction edge, counts O from ½O₂ and H from ½H₂ at rest, and has Kumagai and Oba's correction for a charge's images. A level (q/q′) is the Fermi level at which those charges tie. Levels are counted from the same method's conduction edge in the perfect cell, with its atoms at rest, so a negative one is in the gap and a positive one in the band. That edge is at Γ, from a 2×2×2 mesh. Electrons that spread over more than a quarter of the atoms are the band's, and give no value. Atoms' shares and charges, lengths and harmonic wavenumbers are r²SCAN's. A free energy adds the ideal gas and three modes for each atom that comes or goes, and no other change in the film's vibrations or edges. To see whether the glass itself had relaxed, each full shell's form was undone, with any missing O put back in the best of up to 25 holes. A form one hop away wasn't, and may include such a gain. It's the end of one of the lowest few hops, and others may end lower. In, Ga and Zn count as bonded to O within 2.65, 2.35 and 2.5 Å, and to H within 2.45, 2.2 and 2.25. A bond to O is broken or made if it passes that by 0.15 Å on both sides. Coordinates are in Å from the O, the vacant site, the H or the middle of two H.", "film's_making": "The film is modelled by 8 cubic, periodic and stoichiometric cells of 168 atoms, with no surface and no hydrogen of their own. A learned potential cooled each from a melt, at 10 K/ps from 1,900 to 700 K, at no pressure. r²SCAN relaxed the cells to zero pressure, though a cube keeps a shear stress of about 1 GPa, and aged them: it put a vacancy (neutral, and +2) or a proton at each O, or a hydride beside each metal atom, relaxed, undid that and relaxed again, and kept any form that was over 0.04 eV lower with no O–O or metal–metal bond. A wider search can still find lower ones. A sputtered or ALD film isn't made so, and its structure may differ.", "known_errors": "At 34 sites r²SCAN's search was repeated with twice the effort and another seed. Of their 60 forms, 49 kept their energy within 0.05 eV. Seven came out lower, by up to 0.4 eV (about 30% of r²SCAN's gap), and four higher, by up to 0.75. Forms in five compositions were relaxed again in cells eight times as large, in r²SCAN at the lower cutoff and with no new search. Some bare vacancies then gave their electrons to the band, and fell by 0.4 to 1.5 eV (30% of r²SCAN's gap or more), so the small cell can hold forms that a film wouldn't. They were all three neutral ones whose filled level lay within 0.3 eV of the conduction edge, three of 13 from there to 0.7, and seven of nine at +1 within 0.6, but none of 13 deeper forms. With electrons kept at the defect, 39 levels moved by 0.05 eV (root mean square; 4% of that gap), and 81 formation energies by 0.06, but 20 others, in which more than five atoms move over 0.5 Å, by 0.18 (15%). At the same structures, 16 r²SCAN levels differed in VASP by 0.04 eV, and 40 formation energies by 0.07 (root mean squares; 3 and 5% of the gap). From each method's conduction edge, 29 levels lay on average 0.57 eV higher in r²SCAN than in the RPA with G₀W₀'s edge, and 0.40 higher in HSE06 (19 and 14% of G₀W₀'s gap). DD-PBE0's and HISS's differed from the RPA's by 2 and 5% of it (root mean squares), though their gaps are 17% wider. Those tests were made before starts that rearrange the film were added at −1. With about twice the starts, that form's energy then stayed within 0.05 eV at 11 of 16 sites, fell at two, by up to 0.7 eV (about half of r²SCAN's gap), and rose at three, by up to 0.5. In cells eight times as large, 20 forms with two electrons trapped beside one H were relaxed again too. Five of the nine whose filled level lay over r²SCAN's conduction edge or within 0.3 eV of it gave them to the band, but none of 11 deeper ones. With their electrons kept, their levels moved by 0.05 eV (root mean square; 3% of r²SCAN's gap). ", "lab_check": "We found no measured thermodynamic level or formation energy of this defect in an amorphous film, so those and their trends with composition are unchecked. In crystalline ZnO, r²SCAN makes H on an O site a shallow donor, as is observed. Five of hydrogen's harmonic wavenumbers in crystalline ZnO and In₂O₃ were 5.3% from measured ones in r²SCAN (root mean square, with the stretches' anharmonicity taken out), which just misses our bar of 5%. This defect's two were 8% low and 5% high. HSE06's gap of amorphous InGaZnO₄ is 21% under measured ones, and DD-PBE0's and HISS's are 8 to 9% over.", "cell": {"atoms": "In42 Ga14 Zn14 O98", "side_Å": 13.04, "film's_density_g/cm³": 6.27}, "site": "cell 6, site 84 (In4), an O that was chosen at random, apart from its cell's others", "that_O_in_the_perfect_film": {"its_metals_(and_how_many_O_each_has)": "In at 2.10 Å (5 O), In at 2.18 Å (6 O), In at 2.23 Å (5 O), In at 2.40 Å (6 O)", "Bader_charge_e": -1.29, "electron's_potential_energy_over_the_mean_at_O_eV": -0.18, "atoms_within_3.5_Å_xyz": "O 0.00 0.00 0.00; In -0.09 -0.99 1.85; In -1.66 1.29 -0.59; In 1.64 1.21 -0.89; In -0.14 -1.58 -1.79; O -1.33 0.15 -2.36; O 0.05 2.48 -1.47; O 1.42 -0.07 -2.54; O 1.37 -2.54 -0.71; O -1.82 0.29 2.53; O 1.99 -0.88 2.38; O -1.80 -2.21 1.63; O 2.83 1.70 0.65; O -1.54 2.96 0.83"}, "cell's_gap_eV": {"r²SCAN": 1.22, "HSE06": 2.29, "DD-PBE0": 3.08, "HISS": 3.23, "HSE06, relaxed": 2.36}, "calculated_static_permittivity_in_the_correction": 13.9, "charges": [{"charge": "+1", "starting_structures": "28", "hydrogen_is": "H on metal", "hydrogen": [{"nearest_O_Å": 2.717, "its_metals": "In at 1.91 Å (4 O), In at 2.04 Å (5 O)", "Bader_charge_e": -0.48}], "from_the_chosen_site_Å": 0.4, "film's_change": {"furthest_move": "O by 0.74 Å", "move_over_0.5_Å": "1 O", "bonds_broken": "1 In–O", "bonds_made": "1 In–O and 1 Zn–O"}, "atoms_within_3.5_Å_xyz": "H 0.00 0.00 0.00; In 0.16 -1.04 1.60; In -1.38 1.25 -0.83; O -0.97 0.04 -2.54; O -1.58 0.28 2.25; In 2.09 1.47 -1.29; In 0.17 -1.77 -2.25; O 2.53 1.31 0.62; O 0.29 2.41 -1.72; O -1.54 -2.24 1.36; O 1.60 -2.53 -0.97; O 1.74 -0.07 -2.68; O -1.25 2.93 0.57; O -3.21 0.29 -0.39; O 2.16 -1.24 2.18", "H's_wavenumbers_cm⁻¹": [1304, 780, 611], "formation_energy_eV": {"r²SCAN": 3.32, "HSE06": 3.33, "DD-PBE0": 3.69, "HISS": 4.03, "HSE06, relaxed": 3.37}, "of_which_the_images'_correction_in_r²SCAN_eV": 0.1, "a_lower_form_one_hop_away": {"hop": "from H on metal to a hydroxyl", "barrier_in_r²SCAN_eV": 1.35, "formation_energy_eV": {"r²SCAN": 2.8, "HSE06": 2.67, "DD-PBE0": 3.04, "HISS": 3.49, "HSE06, relaxed": 2.72}}, "to_add_for_a_free_energy_eV": {"for its O, against 0.2 bar of O₂": {"100 °C": -0.38}, "for its H, against 0.05 bar of H₂": {"100 °C": 0.28, "250 °C": 0.4}, "note": "Those two gases can't be in equilibrium together. In H₂, water sets a far lower potential for O, which wasn't calculated."}}, {"charge": "0", "starting_structures": "4, of which 4 gave electrons to the conduction band", "no_form": "r²SCAN found none here, and the hybrids weren't tried."}, {"charge": "−1", "starting_structures": "73, of which 46 gave electrons to the conduction band, 1 went to another place or bonding and 5 trapped their charge elsewhere in the film", "hydrogen_is": "H on metal", "hydrogen": [{"nearest_O_Å": 2.41, "its_metals": "In at 1.75 Å (4 O), Zn at 1.99 Å (4 O)", "Bader_charge_e": -0.41}], "trapped_electrons": {"of_the_highest_filled_level": "In with 4 O has 21% (and gains 0.73 e), In with 5 O has 14% (and gains 0.40 e)", "closest_of_those_metals": "In–In at 3.07 Å, against 3.69 in the perfect film"}, "from_the_chosen_site_Å": 2.24, "film's_change": {"furthest_move": "O by 0.68 Å", "move_over_0.5_Å": "1 O"}, "atoms_within_3.5_Å_xyz": "H 0.00 0.00 0.00; In -0.28 1.57 -0.73; Zn 1.01 -1.56 -0.72; O -0.91 -2.17 -0.54; O 2.18 -0.99 0.77; O -0.21 -0.34 2.60; O -0.81 0.35 -2.50; O 0.81 2.40 0.84; In 1.71 0.79 1.93; O 1.94 -0.41 -2.09; In -2.37 -0.25 1.85; In -2.31 -1.25 -1.73; O 1.30 2.59 -1.71; Ga 0.68 -0.32 -3.39; In 1.37 -2.06 2.47", "H's_wavenumbers_cm⁻¹": [1712, 811, 568], "trapped_electrons'_Kohn–Sham_level_eV": {"r²SCAN": -0.18, "HSE06": -0.73, "DD-PBE0": -1.45, "HISS": -1.24, "HSE06, relaxed": -0.78}, "formation_energy_eV": {"r²SCAN": 5.28, "HSE06": 4.89, "DD-PBE0": 4.58, "HISS": 5.02, "HSE06, relaxed": 4.84}, "of_which_the_images'_correction_in_r²SCAN_eV": 0.08, "to_add_for_a_free_energy_eV": {"for its O, against 0.2 bar of O₂": {"100 °C": -0.38}, "for its H, against 0.05 bar of H₂": {"100 °C": 0.31}, "note": "Those two gases can't be in equilibrium together. In H₂, water sets a far lower potential for O, which wasn't calculated."}}], "level_(+1/−1)_from_the_conduction_edge_eV": {"r²SCAN": 0.98, "HSE06": 0.78, "DD-PBE0": 0.45, "HISS": 0.49, "HSE06, relaxed": 0.74}, "that_level_with_the_lower_forms_one_hop_away_eV": {"r²SCAN": 1.24, "HSE06": 1.11, "DD-PBE0": 0.77, "HISS": 0.76, "HSE06, relaxed": 1.06}, "stable_charge_at_the_conduction_edge,_before_any_hop": {"r²SCAN": "+1", "HSE06": "+1", "DD-PBE0": "+1", "HISS": "+1", "HSE06, relaxed": "+1"}, "those_methods_agree_on_it": true, "formation_energy_of_this_site's_vacancy_with_no_H,_before_any_settling_elsewhere,_by_charge_eV": {"+2": {"r²SCAN": 3.08, "HSE06": 3.23, "DD-PBE0": 3.94, "HISS": 4.36, "HSE06, relaxed": 3.31}, "0": {"r²SCAN": 3.95, "HSE06": 3.7, "DD-PBE0": 3.74, "HISS": 4.18, "HSE06, relaxed": 3.68}}, "energy_of_filling_it_from_H₂,_for_each_H,_with_electrons_at_the_conduction_edge_eV": {"from charge 0 to +1": {"r²SCAN": -0.63, "HSE06": -0.37, "DD-PBE0": -0.05, "HISS": -0.14, "HSE06, relaxed": -0.31}, "from charge +2 to +1": {"r²SCAN": 0.24, "HSE06": 0.1, "DD-PBE0": -0.25, "HISS": -0.33, "HSE06, relaxed": 0.06}}, "notes": ["At charge −1, in r²SCAN, the highest filled level lies over the conduction edge or within 0.3 eV of it, so in a larger cell the band may take its electrons.", "At charge −1, a start whose charge was trapped further off, and so doesn't count as this defect's, lay 0.8 eV lower in the search."], "note_on_the_runs": "A run of rough relaxations has up to four, with the time of all and the steps of the longest.", "run_times": ["rough r²SCAN relaxations of a search, in our DFT code, 14 runs (168 atoms): 49 to 430 s each on 8 vCPUs (AMD EPYC).", "relaxations with a learned potential, and not DFT, 2 runs (168 atoms): 6 to 8 s each on one shared H100.", "rough r²SCAN relaxations of a search, in our DFT code, 22 runs (168 atoms): 118 to 2,631 s each on 4 vCPUs (AMD EPYC, Intel Xeon).", "r²SCAN relaxation and single point, in our DFT code, 5 runs (168 atoms): 227 to 727 s each on 8 vCPUs (AMD EPYC, Intel Xeon).", "single points in HSE06, DD-PBE0, HISS, with the search for lower states, in our DFT code, 2 runs (168 atoms): 42 to 62 s each on one H200.", "HSE06 relaxation and single point, in our DFT code, 2 runs (168 atoms): 27 to 29 s each on one H200.", "r²SCAN force constants by finite differences, in our DFT code, 3 runs (168 atoms): 197 to 239 s each on 8 vCPUs (AMD EPYC).", "single points in HSE06, DD-PBE0, HISS, with the search for lower states, in our DFT code (168 atoms): 43 s on one H100.", "HSE06 relaxation and single point, in our DFT code (168 atoms): 24 s on one H100.", "the molecule O₂ in each method, in our DFT code (2 atoms): 46 s on one H200.", "the molecule H₂ in each method, in our DFT code (2 atoms): 46 s on one H200.", "single points in r²SCAN, HSE06, DD-PBE0, HISS, with the search for lower states, in our DFT code (168 atoms): 120 s on one H200.", "single points in HSE06, with the search for lower states, in our DFT code (168 atoms): 41 s on one H200."]}